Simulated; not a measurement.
{"formula": "CaNiN", "space_group": "P4_2/mmc", "property": "Bader charges", "method": {"name": "r²SCAN, with Bader's analysis of the density", "program": "our DFT code", "known_error": "In our tests on over 100 crystals, our DFT code's and VASP's mean charges of an element differed by 0.01 e in the median, and by about 0.3 e at most, in perchlorates, where our DFT code's match a calculation with all the electrons."}, "notes": ["A Bader charge is not an oxidation state: in a salt it's usually smaller, and in an alloy it also counts how the atoms share the space.", "Our own script averages the atoms' charges, and gives any maximum of the density on a bond between two like atoms of a non-metal or metalloid to those atoms.", "Electrons between the atoms, as in an electride, count as an atom's unless the density has a maximum there."], "caution": "The crystal's structure or ground state is in some doubt; see the notes after the results.", "structure": {"cell": {"a": 3.544, "c": 6.995}, "sites": [["Ca", "2e", 0, 0, 0.25], ["Ni", "2b", 0.5, 0.5, 0], ["N", "2c", 0, 0.5, 0]], "relaxed_in": "r²SCAN", "starting_structure": "a measured one from the Crystallography Open Database"}, "values": {"mean_charges_e": {"Ca": 1.44, "Ni": 0.1, "N": -1.54}, "mean_basin_volumes_Å3": {"Ca": 12.6, "Ni": 17.6, "N": 13.7}}, "ground_state": {"method": "r²SCAN", "program": "our DFT code", "energy_above_hull_meV_per_atom": 0, "magnetic_order": "antiferromagnetic"}, "notes_on_the_results": {"notes": ["The remaining notes are on the crystal's structure and ground state.", "Only some starts reach its moments, and DFT often gives such a metal moments that the real one lacks, so this one's may not be real.", "The ground state's bands, in r²SCAN, touch or overlap only slightly, and that functional can close a real gap.", "Along its straight Ni–N chains the spins run two up and two down, with 0.50 μB within each Ni atom's sphere."]}, "run_times": {"this_property": ["Our DFT code, r²SCAN single point with Bader charges (24 atoms, 240 k-points, spin-polarised): 5.7 min on 4 vCPUs (Intel Xeon)."]}}